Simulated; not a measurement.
{"defect": "Si in place of Hf", "place": "5.8 Å into the monoclinic HfO₂ from interface 1, monoclinic HfO₂(001) under amorphous SiO₂", "stack": "monoclinic HfO₂(001) on amorphous SiO₂", "series": ["Si on the Hf site of monoclinic HfO₂ in a stack of monoclinic HfO₂(001) on amorphous SiO₂, by its depth at interface 1, monoclinic HfO₂(001) under amorphous SiO₂"], "model": "The clean cell has 267 atoms and is 11.5 × 11.6 Å in the plane. It repeats 13 Å of monoclinic HfO₂ and 14 Å of amorphous SiO₂, with no vacuum. The periodic stack has 13 Å of monoclinic HfO₂(001), at its own lattice, and 14 Å of amorphous SiO₂, with two abrupt interfaces and no hydrogen. The glass was melted and quenched between the crystal's faces, with springs to keep the crystal whole, on the learned potential NEP89, and then annealed on the learned potential PET-MAD, while a restraint kept the layers from polarising along the normal. This one was chosen from 8 that r²SCAN relaxed, by their energies, gaps, built-in fields and odd coordinations. r²SCAN aged it by keeping whichever of 377 local disturbances lowered it, and relaxed its atoms and its period. It is one model of many possible local structures.", "method": "Plane-wave PAW DFT in our DFT code, with waves that fade out about a cutoff of 510 eV and end at 561, the one k-point (¼, ¼, ¼) and 0.01 eV of Gaussian smearing. The meta-GGA r²SCAN and the screened hybrid HSE06 each relaxed all the atoms, at a fixed lattice. The learned potential PET-MAD, which knows no charge, relaxed 44 starts near this site and proposed 13 forms. Rough neutral single points, and then the relaxed states' orbitals, suggested which charges could be stable with the Fermi level between about -0.3 and 5.9 eV on HSE06's scale below. No charge past ±4 was tried, nor past ±2 in a cell that differs from the clean one only by an O atom or an added H. r²SCAN relaxed the likeliest forms, and some that were built by rule, with the charge +4, +3, +2, +1, 0, −1 or −2. In each charge that it held, it also relaxed any new form among the lowest two that another learned potential found from those forms and 32 or more distortions. That search had two rounds, whose starts and forms are counted together, repeats included. The second had more and other distortions, and handed up to twice as many forms to r²SCAN. HSE06 relaxed the lowest of them and further starts, with the charge +2, +1, 0, −1 or −2. Each charge's lowest state was then solved again, in every functional, with a free spin and a search for lower electronic states. A charge counts only if it stays at the defect. Its periodic images are removed by this study's own solution of Komsa and Pasquarello's model, with a Gaussian charge and a fitted dipole between layers of calculated permittivity, lined up at the far atoms. As a check, HSE06 relaxed each state again in a cell of twice the area, without that search. A layer's band edges are calculated apart, in the same functional on a k-mesh, and lined up by the potential at its inner atoms. They are the bulk material's, and lack a thin layer's confinement, though a monolayer's are those of the lone sheet. A crystal's have r²SCAN's shift from spin–orbit coupling, which nothing else has, and a glass's lie in the tails of its bands. No energy has vibrations or temperature.", "known_errors": "Against 10 measured levels of dangling bonds at Si and SiC under SiO₂, HSE06 was 0.58 eV off on average (28% of the gap). That failed our check, as it did no better between like cases than predicting no change. On Si its +1/0 levels were on average 0.31 eV too low (28%), and its 0/−1 levels 0.13 eV too high (12%). On SiC those of a C adatom over a second-layer C, which may not be the measured centre, were 2.01 eV too high (62%). Against 46 measured levels of main-group defects in bulk crystals, placed in the middle of such stacks' channels, HSE06 gave a value for 43, and was 0.13 eV off on average (7% of the gap). That missed our marks, but beat predicting no change between like cases. Against 24 measured levels of transition metals placed likewise, HSE06 was 0.18 eV off on average (13% of the gap). That passed our check. Against 9 measured levels in insulators, which are less surely assigned, HSE06 gave a value for 7, and was 0.54 eV off on average (8% of the insulator's calculated gap), mostly too low. That missed our marks, but beat predicting no change between like cases. Against 36 measured valence offsets at insulators, HSE06 was 0.73 eV off on average (36% of their size), mostly too low. That missed our marks, but beat predicting no change between like cases. HSE06's isotropic hyperfine couplings were a median of 22% from 9 measured ones. That missed our marks, but beat predicting no change between like cases. This stack's HSE06 barrier for holes from monoclinic HfO₂ into amorphous SiO₂, as a mean over its interfaces, is 0.44 eV (43%) under the median of 2 laboratories' measurements. A 4×4 k-mesh moved r²SCAN's formation energies of seven defects by up to 0.03 eV (about 1%) in a stack on Si that is 12 Å wide, and a Si vacancy's by 0.18 eV (about 5%) in one of 11 Å. The search for forms had one round unless the method says two, and it can miss a lower one, above all in a glass. After one round, a harder search put some charge over 0.1 eV lower in r²SCAN in 18 of 70 random defects, by 0.55 eV on average (19% of those formation energies) and up to 1.3. After two, a third round did so in 8 of 50 others, by 0.47 eV on average (23% of those formation energies) and up to 1.0. A state with fewer than two unpaired electrons had our DFT code's light search for lower electronic states, and its standard one lowered none of 180 such states. In 139 defects, VASP's r²SCAN levels on the same structures differed by 0.02 eV on average (0.8% of the first layer's HSE06 gap).", "notes": ["In HSE06 these atoms have left their sites in the clean stack, by up to 2.3 Å: in charge +2, O65. The energies and levels of such a charge include that rearrangement.", "In HSE06's charge +2 the stack's own anions have bonded to each other (O65–O68), which takes two holes. A level that makes such a bond may be the stack's own, and the search reaches it beside only some defects.", "In charge +1 it lies 5.9 Å into the monoclinic HfO₂ from interface 2, monoclinic HfO₂(001) over amorphous SiO₂."], "conventions": "Edges, levels and orbitals count from each functional's own valence edge of monoclinic HfO₂, where that layer comes nearest to the defect. A formation energy has the Fermi level there, and exchanges atoms with Si and hcp Hf. A solid element has its r²SCAN structure, a dense k-mesh, and no spin unless it's Cr, Mn, Fe, Co or Ni. A hybrid's energy for a metal is a doubtful zero, as the program often warned there of an unstable state, and its search lowered Co and Ni by 0.1 to 0.3 eV an atom. Atoms keep their numbers in the clean stack. The near atoms' places count from the defect's centre, with z across the layers. Each is at its periodic image nearest that, so a bond may cross the cell's edge. An IAO charge is an atom's charge in our DFT code's intrinsic atomic orbitals. A distortion includes any shift of whole layers against each other, which so small a cell can exaggerate.", "the_site_in_the_clean_stack_in_HSE06": {"atoms": [{"atom": "Hf30", "bonds_angstrom": ["O 2.045", "O 2.063", "O 2.133", "O 2.141", "O 2.155", "O 2.257", "O 2.272"], "iao_charge": 1.56}]}, "band_edges_eV": {"HSE06": {"monoclinic HfO₂": {"valence": 0.0, "conduction": 5.68}, "amorphous SiO₂": {"valence": -0.56, "conduction": 6.91}}, "HISS": {"monoclinic HfO₂": {"valence": 0.0, "conduction": 6.51}, "amorphous SiO₂": {"valence": -0.64, "conduction": 7.9}}, "TASK": {"monoclinic HfO₂": {"valence": 0.0, "conduction": 5.51}, "amorphous SiO₂": {"valence": -0.49, "conduction": 8.01}}, "r²SCAN": {"monoclinic HfO₂": {"valence": 0.0, "conduction": 4.58}, "amorphous SiO₂": {"valence": -0.47, "conduction": 5.9}}, "G₀W₀ from HSE06, in the bulk crystal, on HSE06's scale, with no like correction to the defect's levels": {"known_error": "G₀W₀'s edges aren't shown to be better than the hybrids'. It has no vertex terms or vibrations, its gap of Si is 1.41 eV, or 26% over the 1.12 measured at room temperature, and a start from r²SCAN made seven crystals' gaps 6 to 15% narrower.", "monoclinic HfO₂": {"valence": -0.84, "conduction": 5.76}}}, "lowest held charges as the Fermi level rises through the gap of monoclinic HfO₂": {"HSE06": ["+2", "0", "−1", "−2"], "HISS": ["+2", "0", "−1", "−2"], "TASK": ["+2", "0", "−1", "−2"], "r²SCAN": ["+2", "0", "−1", "−2"]}, "charge_transition_levels": [{"charges": "+2/+1", "eV": {"HSE06": 1.46, "HISS": 1.88, "TASK": 0.66, "r²SCAN": 0.46}, "against monoclinic HfO₂": {"in the gap": ["HSE06", "HISS", "TASK", "r²SCAN"]}, "in_HSE06": {"both_charges_can_be_the_lowest": false, "mass_weighted_distortion_angstrom_root_u": 14.1, "note": "The two charges differ in their bonds, so the distortion and any relaxation energy include that rebonding, which may have a barrier.", "from the edges of monoclinic HfO₂, eV": {"over_valence": 1.46, "under_conduction": 4.22}, "from the edges of amorphous SiO₂, eV": {"over_valence": 2.02, "under_conduction": 5.45}, "at the fixed atoms of charge +2": {"vertical_level_eV": 5.47, "relaxation_energy_eV": 4.01}, "eV in a cell of twice the area": 1.42}}, {"charges": "+2/0", "eV": {"HSE06": 1.14, "HISS": 1.6, "TASK": 0.45, "r²SCAN": 0.31}, "against monoclinic HfO₂": {"in the gap": ["HSE06", "HISS", "TASK", "r²SCAN"]}, "in_HSE06": {"both_charges_can_be_the_lowest": true, "mass_weighted_distortion_angstrom_root_u": 11.4, "note": "The two charges differ in their bonds, so the distortion and any relaxation energy include that rebonding, which may have a barrier.", "from the edges of monoclinic HfO₂, eV": {"over_valence": 1.14, "under_conduction": 4.55}, "from the edges of amorphous SiO₂, eV": {"over_valence": 1.7, "under_conduction": 5.77}, "eV in a cell of twice the area": 1.11}}, {"charges": "+1/0", "eV": {"HSE06": 0.81, "HISS": 1.33, "TASK": 0.25, "r²SCAN": 0.16}, "against monoclinic HfO₂": {"in the gap": ["HSE06", "HISS", "TASK", "r²SCAN"]}, "in_HSE06": {"both_charges_can_be_the_lowest": false, "mass_weighted_distortion_angstrom_root_u": 12.2, "note": "The two charges differ in their bonds, so the distortion and any relaxation energy include that rebonding, which may have a barrier.", "from the edges of monoclinic HfO₂, eV": {"over_valence": 0.81, "under_conduction": 4.87}, "from the edges of amorphous SiO₂, eV": {"over_valence": 1.37, "under_conduction": 6.1}, "eV in a cell of twice the area": 0.79}}, {"charges": "0/−1", "eV": {"HSE06": 4.93, "HISS": 5.58, "TASK": 4.8, "r²SCAN": 4.08}, "against monoclinic HfO₂": {"in the gap": ["HSE06", "HISS", "TASK", "r²SCAN"]}, "in_HSE06": {"both_charges_can_be_the_lowest": true, "mass_weighted_distortion_angstrom_root_u": 5.8, "note": "The two charges differ in their bonds, so the distortion and any relaxation energy include that rebonding, which may have a barrier.", "from the edges of monoclinic HfO₂, eV": {"over_valence": 4.93, "under_conduction": 0.75}, "from the edges of amorphous SiO₂, eV": {"over_valence": 5.49, "under_conduction": 1.98}, "at the fixed atoms of charge −1": {"vertical_level_eV": 2.48, "relaxation_energy_eV": 2.45}, "eV in a cell of twice the area": 4.93}}, {"charges": "−1/−2", "eV": {"HSE06": 4.95, "HISS": 5.79, "TASK": 5.05, "r²SCAN": 4.29}, "against monoclinic HfO₂": {"in the gap": ["HSE06", "HISS", "TASK", "r²SCAN"]}, "in_HSE06": {"both_charges_can_be_the_lowest": true, "mass_weighted_distortion_angstrom_root_u": 2.3, "from the edges of monoclinic HfO₂, eV": {"over_valence": 4.95, "under_conduction": 0.74}, "from the edges of amorphous SiO₂, eV": {"over_valence": 5.51, "under_conduction": 1.96}, "at the fixed atoms of charge −1": {"vertical_level_eV": 6.05, "relaxation_energy_eV": 1.11}, "at the fixed atoms of charge −2": {"vertical_level_eV": 3.64, "relaxation_energy_eV": 1.31}, "eV in a cell of twice the area": 4.96}}], "U = E(q+1) + E(q−1) − 2E(q), in eV, by q": {"+1": {"HSE06": -0.65, "HISS": -0.55, "TASK": -0.41, "r²SCAN": -0.3}, "0": {"HSE06": 4.12, "HISS": 4.25, "TASK": 4.55, "r²SCAN": 3.91}, "−1": {"HSE06": 0.02, "HISS": 0.21, "TASK": 0.25, "r²SCAN": 0.21}}, "charge_states": [{"charge": "+2", "formation_energy_eV": {"HSE06": 2.27, "HISS": 1.61, "r²SCAN": 4.06}, "in_HSE06": {"net_spin_moment_mu_B": 0, "atoms": [{"atom": "Si268", "bonds_angstrom": {"O57": 1.683, "O83": 1.709, "O54": 1.726, "O68": 1.793, "O71": 1.818}, "iao_charge": 1.68}, {"atom": "Hf4", "bonds_angstrom": {"O203": 1.916, "O131": 1.924, "O126": 2.088, "O209": 2.122, "O120": 2.329, "O137": 2.44}, "iao_charge": 1.61, "iao_charge_in_the_clean_stack": 1.6}, {"atom": "O101", "bonds_angstrom": {"Hf14": 2.048, "Hf20": 2.083, "Hf10": 2.136}, "bond_angles_degrees": [106.5, 125.3, 126.8], "iao_charge": -0.79, "iao_charge_in_the_clean_stack": -0.78}, {"atom": "Hf14", "bonds_angstrom": {"O95": 1.996, "O87": 1.998, "O126": 2.045, "O101": 2.048, "O65": 2.182, "O112": 2.2}, "iao_charge": 1.53, "iao_charge_in_the_clean_stack": 1.56}, {"atom": "O71", "bonds_angstrom": {"Si268": 1.818, "Hf25": 2.196, "Hf40": 2.283, "Hf34": 2.526}, "bond_angles_degrees": [93.8, 98.5, 106.2, 111.4, 116.9, 123.1], "iao_charge": -0.86, "iao_charge_in_the_clean_stack": -0.81}, {"atom": "Hf16", "bonds_angstrom": {"O90": 2.014, "O96": 2.029, "O110": 2.128, "O57": 2.137, "O63": 2.229, "O112": 2.286, "O65": 2.314}, "iao_charge": 1.59, "iao_charge_in_the_clean_stack": 1.55}, {"atom": "Hf20", "bonds_angstrom": {"O100": 1.973, "O86": 2.067, "O101": 2.083, "O51": 2.099, "O76": 2.137, "O120": 2.206}, "iao_charge": 1.56, "iao_charge_in_the_clean_stack": 1.56}, {"atom": "O65", "bonds_angstrom": {"O68": 1.456, "Hf14": 2.182, "Hf16": 2.314, "Hf25": 2.535}, "bond_angles_degrees": [93.1, 94.3, 109.4, 113.3, 119.0, 128.5], "iao_charge": -0.45, "iao_charge_in_the_clean_stack": -0.8}], "new_bonds_angstrom": {"Hf16–O65": 2.31, "Hf25–O65": 2.54, "Hf34–O71": 2.53, "Hf40–O71": 2.28, "O54–Si268": 1.73, "O57–Si268": 1.68, "O65–O68": 1.46, "O68–Si268": 1.79, "O71–Si268": 1.82, "O83–Si268": 1.71}, "broken_bonds_angstrom": {"Hf4–O101": 3.05, "Hf14–O71": 4.52, "Hf16–O71": 3.96, "Hf20–O65": 4.32, "Hf24–O65": 3.79, "Hf25–O68": 3.48, "Hf34–O68": 3.81, "Hf40–O68": 4.53}, "largest_move_of_a_host_atom_angstrom": {"within 5 Å": 2.67, "beyond": 0.22}, "localised_orbitals": [{"eV": 5.12, "spin": "both", "filling": 0.0, "share_on_the_near_atoms": 0.5, "largest_shares": {"O68": 0.18, "O65": 0.15, "Hf24": 0.12, "Hf16": 0.07}}], "included_correction_for_periodic_images_eV": -0.08, "near_atoms_angstrom": {"Si268": [0.16, 0.01, -0.11], "O83": [-0.57, -0.23, 1.42], "O57": [-1.04, -0.61, -1.12], "O54": [-0.24, 1.68, 0.02], "O71": [1.19, -1.41, 0.39], "O68": [1.34, 0.24, -1.44], "O65": [1.3, -1.02, -2.16], "O80": [2.43, 1.06, 0.88], "Hf31": [-1.43, 1.59, 1.97], "Hf40": [-0.02, -2.08, 2.2], "O67": [-3.06, 0.72, 0.58], "Hf22": [-3.17, -0.87, -0.8], "Hf16": [-0.79, -1.5, -3.04], "O98": [0.37, 2.16, 2.74], "Hf25": [1.46, -3.19, -0.86], "Hf34": [3.17, -0.67, 1.78], "O86": [-0.38, 2.64, -2.6], "O78": [-0.03, -3.68, 0.77], "O63": [-0.41, -3.34, -1.84], "O96": [-1.29, 0.25, -3.94], "O90": [-2.75, -1.8, -2.68], "O51": [1.19, 4.05, -1.3], "Hf14": [2.6, -0.28, -3.75], "O101": [1.49, 1.37, -4.21], "Hf20": [1.54, 3.18, -3.17], "O112": [0.77, -1.1, -4.66], "O87": [4.05, 0.53, -2.65], "O76": [3.37, 3.22, -2.07], "O110": [-0.8, -3.09, -4.45], "Hf10": [-0.01, 0.74, -5.6], "O95": [3.39, -2.08, -4.11], "O100": [1.08, 4.93, -3.97], "O126": [3.53, 0.08, -5.54], "O120": [3.1, 3.5, -4.69], "O137": [1.12, 1.88, -6.9], "Hf4": [3.51, 1.98, -6.4], "O209": [2.77, 3.81, -7.18], "O131": [5.42, 2.16, -6.55], "O203": [3.33, 1.36, -8.21]}}, "change of HSE06's formation energy in a cell of twice the area, eV": 0.08, "higher_forms_without_the_electronic_search": {"HSE06": [{"eV_higher": 0.03, "net_spin_moment_mu_B": 0, "new_bonds_angstrom": {"O54–O83": 1.44, "O54–Si268": 1.79, "O57–Si268": 1.7, "O65–Si268": 1.69, "O68–Si268": 1.7, "O71–Si268": 1.81}, "broken_bonds_angstrom": {"Hf21–O54": 3.6}}], "r²SCAN": [{"eV_higher": 0.08, "net_spin_moment_mu_B": 0, "new_bonds_angstrom": {"O54–O83": 1.47, "O54–Si268": 1.79, "O57–Si268": 1.7, "O65–Si268": 1.7, "O68–Si268": 1.71, "O71–Si268": 1.81}, "broken_bonds_angstrom": {"Hf21–O54": 3.57}}, {"eV_higher": 0.27, "net_spin_moment_mu_B": 0, "new_bonds_angstrom": {"O54–Si268": 1.69, "O57–Si268": 1.7, "O65–Si268": 1.79, "O68–O71": 1.48, "O68–Si268": 1.86, "O83–Si268": 1.77}, "broken_bonds_angstrom": {"Hf34–O68": 3.41, "Hf40–O68": 3.29}}, {"eV_higher": 0.32, "net_spin_moment_mu_B": 0, "new_bonds_angstrom": {"O54–Si268": 1.64, "O57–Si268": 1.64, "O65–Si268": 1.65, "O68–O83": 1.5, "O68–Si268": 1.73}, "broken_bonds_angstrom": {"Hf25–O68": 3.33, "Hf34–O68": 3.03}}]}}, {"charge": "+1", "formation_energy_eV": {"HSE06": 3.74, "HISS": 3.49, "r²SCAN": 4.53}, "in_HSE06": {"net_spin_moment_mu_B": 1, "atoms": [{"atom": "Si268", "bonds_angstrom": {"O54": 1.618, "O57": 1.629, "O65": 1.653, "O86": 1.695}, "bond_angles_degrees": [95.6, 97.0, 109.4, 109.6, 114.8, 125.2], "iao_charge": 1.72}, {"atom": "O83", "bonds_angstrom": {"Hf40": 2.043, "Hf31": 2.101}, "bond_angles_degrees": [159.7], "iao_charge": -0.47, "iao_charge_in_the_clean_stack": -0.76}], "new_bonds_angstrom": {"O54–Si268": 1.62, "O57–Si268": 1.63, "O65–Si268": 1.65, "O86–Si268": 1.69}, "largest_move_of_a_host_atom_angstrom": {"within 5 Å": 0.49, "beyond": 0.2}, "hirshfeld_spins": {"O83": 0.7, "O130": 0.22}, "hyperfine_couplings_MHz": [{"atom": "O83", "isotope": "O-17", "isotropic": -45.6, "principal_values": [-278.5, 69.7, 71.9]}, {"atom": "O130", "isotope": "O-17", "isotropic": -47.9, "principal_values": [-125.1, -9.8, -8.7]}, {"atom": "Hf31", "isotope": "Hf-177", "isotropic": -14.4, "principal_values": [-15.7, -14.1, -13.3]}, {"atom": "O54", "isotope": "O-17", "isotropic": -5.2, "principal_values": [-10.2, -2.7, -2.6]}], "localised_orbitals": [{"eV": 2.35, "spin": "down", "filling": 0.0, "share_on_the_near_atoms": 0.69, "largest_shares": {"O83": 0.63, "O130": 0.2}}], "included_correction_for_periodic_images_eV": -0.01, "near_atoms_angstrom": {"O57": [-0.9, -0.22, -1.35], "Si268": [0.08, 1.08, -1.26], "O83": [-0.53, -0.21, 1.71], "O54": [-0.28, 1.95, 0.05], "O68": [1.55, -1.71, 0.66], "O65": [1.68, 1.09, -1.68], "O80": [2.47, 1.09, 0.93], "Hf31": [-1.43, 1.68, 1.94], "O71": [1.22, -1.49, -2.29], "Hf40": [0.1, -2.1, 2.17], "O67": [-3.0, 0.79, 0.55], "O86": [-0.4, 2.23, -2.41], "Hf22": [-3.14, -0.8, -0.84], "Hf25": [1.44, -3.08, -0.89], "Hf16": [-0.69, -1.58, -3.09], "O98": [0.36, 2.26, 2.71], "Hf34": [3.1, -0.7, 1.75], "O78": [-0.09, -3.66, 0.75]}}, "change of HSE06's formation energy in a cell of twice the area, eV": 0.04, "higher_forms_without_the_electronic_search": {"HSE06": [{"eV_higher": 0.08, "net_spin_moment_mu_B": 1, "new_bonds_angstrom": {"Hf14–O68": 2.6, "Hf16–O65": 2.15, "Hf24–O68": 2.42, "Hf25–O65": 2.21, "Hf34–O71": 2.5, "Hf40–O71": 2.31, "O54–Si268": 1.75, "O57–Si268": 1.7, "O68–Si268": 1.78, "O71–Si268": 1.83, "O83–Si268": 1.76}, "broken_bonds_angstrom": {"Hf14–O71": 4.24, "Hf16–O71": 3.95, "Hf20–O65": 4.63, "Hf24–O65": 4.04, "Hf25–O68": 3.76, "Hf34–O68": 3.79, "Hf40–O68": 4.65}}], "r²SCAN": [{"eV_higher": 0.13, "net_spin_moment_mu_B": 1, "new_bonds_angstrom": {"O54–Si268": 1.66, "O57–Si268": 1.63, "O68–Si268": 1.69, "O83–Si268": 1.66}}]}}, {"charge": "0", "formation_energy_eV": {"HSE06": 4.55, "HISS": 4.82, "r²SCAN": 4.69}, "in_HSE06": {"net_spin_moment_mu_B": 0, "atoms": [{"atom": "Si268", "bonds_angstrom": {"O57": 1.633, "O54": 1.657, "O83": 1.669, "O68": 1.692}, "bond_angles_degrees": [91.5, 94.6, 106.3, 106.5, 109.2, 140.6], "iao_charge": 1.72}], "new_bonds_angstrom": {"O54–Si268": 1.66, "O57–Si268": 1.63, "O68–Si268": 1.69, "O83–Si268": 1.67}, "largest_move_of_a_host_atom_angstrom": {"within 5 Å": 0.53, "beyond": 0.13}, "included_correction_for_periodic_images_eV": -0.02, "near_atoms_angstrom": {"Si268": [0.0, 0.0, 0.0], "O57": [-1.01, -0.57, -1.15], "O54": [-0.23, 1.64, 0.04], "O83": [-0.75, -0.28, 1.47], "O68": [1.18, -1.16, 0.33], "O80": [2.49, 1.12, 0.91], "Hf31": [-1.45, 1.65, 1.96], "O71": [1.21, -1.47, -2.31], "Hf40": [-0.04, -2.07, 2.22], "O65": [2.03, 1.18, -1.94], "O67": [-3.06, 0.76, 0.59], "Hf22": [-3.15, -0.86, -0.83], "O98": [0.37, 2.19, 2.72], "Hf16": [-0.69, -1.57, -3.08], "Hf25": [1.43, -3.1, -1.0], "O78": [0.02, -3.56, 0.74], "Hf34": [3.18, -0.61, 1.75]}}, "change of HSE06's formation energy in a cell of twice the area, eV": 0.02, "higher_forms_without_the_electronic_search": {"HSE06": [{"eV_higher": 0.13, "net_spin_moment_mu_B": 0, "new_bonds_angstrom": {"O54–Si268": 1.76, "O57–Si268": 1.72, "O65–Si268": 1.8, "O68–Si268": 1.84, "O83–Si268": 1.83}, "broken_bonds_angstrom": {"Hf20–O65": 2.84}}], "r²SCAN": [{"eV_higher": 0.1, "net_spin_moment_mu_B": 0, "new_bonds_angstrom": {"O54–Si268": 1.76, "O57–Si268": 1.72, "O65–Si268": 1.81, "O68–Si268": 1.84, "O83–Si268": 1.84}, "broken_bonds_angstrom": {"Hf20–O65": 2.83}}, {"eV_higher": 0.14, "net_spin_moment_mu_B": 0, "new_bonds_angstrom": {"O54–Si268": 1.65, "O57–Si268": 1.67, "O65–Si268": 1.69, "O83–Si268": 1.72}, "broken_bonds_angstrom": {"Hf20–O65": 2.86}}, {"eV_higher": 0.17, "net_spin_moment_mu_B": 0, "new_bonds_angstrom": {"O54–Si268": 1.62, "O57–Si268": 1.63, "O65–Si268": 1.66, "O86–Si268": 1.71}}, {"eV_higher": 0.21, "net_spin_moment_mu_B": 0, "new_bonds_angstrom": {"O54–Si268": 1.74, "O57–Si268": 1.75, "O68–Si268": 1.82, "O80–Si268": 1.9, "O83–Si268": 1.7}}]}}, {"charge": "−1", "formation_energy_eV": {"HSE06": 9.48, "HISS": 10.4, "r²SCAN": 8.77}, "in_HSE06": {"net_spin_moment_mu_B": 1, "atoms": [{"atom": "Si268", "bonds_angstrom": {"O57": 1.667, "O54": 1.668, "O83": 1.699}, "bond_angles_degrees": [93.8, 101.7, 107.8], "iao_charge": 1.29}], "new_bonds_angstrom": {"O54–Si268": 1.67, "O57–Si268": 1.67, "O83–Si268": 1.7}, "largest_move_of_a_host_atom_angstrom": {"within 5 Å": 0.24, "beyond": 0.08}, "hirshfeld_spins": {"Si268": 0.56}, "hyperfine_couplings_MHz": [{"atom": "Si268", "isotope": "Si-29", "isotropic": -1691.6, "principal_values": [-1814.9, -1630.3, -1629.6]}, {"atom": "O57", "isotope": "O-17", "isotropic": -67.0, "principal_values": [-85.5, -58.4, -57.1]}, {"atom": "O54", "isotope": "O-17", "isotropic": -51.0, "principal_values": [-70.6, -41.5, -40.8]}, {"atom": "O65", "isotope": "O-17", "isotropic": -38.4, "principal_values": [-47.2, -34.1, -34.0]}], "localised_orbitals": [{"eV": 3.01, "spin": "up", "filling": 1.0, "share_on_the_near_atoms": 0.91, "largest_shares": {"Si268": 0.5}}, {"eV": 5.82, "spin": "down", "filling": 0.0, "share_on_the_near_atoms": 0.74, "largest_shares": {"Si268": 0.37}}], "included_correction_for_periodic_images_eV": 0.02, "near_atoms_angstrom": {"Si268": [0.04, 0.26, -0.21], "O83": [-0.5, -0.2, 1.33], "O57": [-1.08, -0.49, -1.2], "O54": [-0.44, 1.85, -0.02], "O68": [1.56, -1.72, 0.66], "O80": [2.43, 1.07, 0.88], "Hf31": [-1.46, 1.65, 1.93], "O71": [1.21, -1.44, -2.24], "Hf40": [0.06, -2.05, 2.17], "O65": [2.03, 1.22, -1.98], "O67": [-3.06, 0.75, 0.58], "Hf22": [-3.15, -0.85, -0.85], "Hf16": [-0.68, -1.56, -3.05], "O98": [0.35, 2.22, 2.68], "Hf25": [1.45, -3.09, -0.91], "Hf34": [3.12, -0.7, 1.72], "O78": [-0.1, -3.65, 0.76]}}, "change of HSE06's formation energy in a cell of twice the area, eV": 0.03, "higher_forms_without_the_electronic_search": {"r²SCAN": [{"eV_higher": 0.55, "net_spin_moment_mu_B": 1, "new_bonds_angstrom": {"O54–Si268": 1.75, "O57–Si268": 1.75, "O68–Si268": 1.86, "O80–Si268": 1.82, "O83–Si268": 1.7}}, {"eV_higher": 0.73, "net_spin_moment_mu_B": 1, "new_bonds_angstrom": {"O54–Si268": 1.64, "O57–Si268": 1.64, "O65–Si268": 1.67, "O86–Si268": 1.7}}]}}, {"charge": "−2", "formation_energy_eV": {"HSE06": 14.42, "HISS": 16.19, "r²SCAN": 13.06}, "in_HSE06": {"net_spin_moment_mu_B": 0, "atoms": [{"atom": "Si268", "bonds_angstrom": {"O57": 1.765, "O54": 1.772, "O83": 1.845}, "bond_angles_degrees": [87.3, 94.9, 100.4], "iao_charge": 0.78}], "new_bonds_angstrom": {"O54–Si268": 1.77, "O57–Si268": 1.77, "O83–Si268": 1.85}, "largest_move_of_a_host_atom_angstrom": {"within 5 Å": 0.39, "beyond": 0.12}, "localised_orbitals": [{"eV": 4.09, "spin": "both", "filling": 1.0, "share_on_the_near_atoms": 0.92, "largest_shares": {"Si268": 0.51}}], "included_correction_for_periodic_images_eV": 0.09, "near_atoms_angstrom": {"Si268": [0.17, 0.25, -0.29], "O83": [-0.54, -0.23, 1.35], "O57": [-1.13, -0.49, -1.23], "O54": [-0.51, 1.86, -0.01], "O68": [1.63, -1.84, 0.75], "Hf31": [-1.43, 1.61, 1.89], "O80": [2.54, 1.09, 0.92], "Hf40": [0.06, -2.03, 2.16], "O71": [1.24, -1.48, -2.3], "O65": [2.11, 1.25, -2.06], "O67": [-3.08, 0.75, 0.58], "Hf22": [-3.13, -0.86, -0.85], "Hf16": [-0.69, -1.55, -3.03], "O98": [0.36, 2.22, 2.67], "Hf25": [1.45, -3.08, -0.9], "Hf34": [3.13, -0.71, 1.73], "O78": [-0.13, -3.65, 0.76]}}, "change of HSE06's formation energy in a cell of twice the area, eV": 0.04, "higher_forms_without_the_electronic_search": {"r²SCAN": [{"eV_higher": 0.33, "net_spin_moment_mu_B": 0, "new_bonds_angstrom": {"Hf39–O54": 2.04, "Hf50–O98": 2.29, "O57–Si268": 1.71, "O68–Si268": 1.83, "O83–Si268": 1.77}, "broken_bonds_angstrom": {"Hf50–O255": 3.05}}, {"eV_higher": 0.64, "net_spin_moment_mu_B": 0, "new_bonds_angstrom": {"Hf2–O96": 2.53, "O54–Si268": 1.67, "O57–Si268": 1.72, "O65–Si268": 1.79}}, {"eV_higher": 1.0, "net_spin_moment_mu_B": 0, "new_bonds_angstrom": {"O54–Si268": 1.75, "O57–Si268": 1.74, "O68–Si268": 1.89, "O80–Si268": 1.78, "O83–Si268": 1.7}}]}}], "to_add_to_HSE06's_formation_energies_eV": {"with Hf from monoclinic HfO₂ that is in equilibrium with the element O": -10.91, "with Si from amorphous SiO₂ that is in equilibrium with the element O": 8.58}, "charges_tried_and_not_held": {"r²SCAN": {"+4": "a hole lay in the stack's own filled states, wholly or in part", "+3": "a hole lay in the stack's own filled states, wholly or in part"}}, "agreement_of_the_functionals": {"formation_energies_of_one_sign": "5 of 5"}, "run_times": ["r²SCAN relaxation in our DFT code, 20 runs (267 atoms): 128 to 1,850 s each on 16 vCPUs (AMD EPYC, AMD EPYC 9755, Intel Xeon, Intel Xeon 6975P-C, Intel Xeon Platinum 8259CL).", "search of the defect's forms with the learned potential PET-MAD, 2 runs (267 atoms): 259 to 294 s each on 16 vCPUs (AMD EPYC).", "r²SCAN single point with a search for lower states in our DFT code, 4 runs (267 atoms): 174 to 670 s each on 32 vCPUs (AMD EPYC, AMD EPYC 9755).", "r²SCAN rough single points on the proposed forms in our DFT code, 3 runs (267 atoms): 137 to 279 s each on 16 vCPUs (AMD EPYC, Intel Xeon).", "relaxations with a learned potential, and not DFT, 8 runs (267 atoms): 4 to 13 s each on one shared H100.", "r²SCAN relaxation in our DFT code, 17 runs (267 atoms): 14 to 28 s each on one H100.", "r²SCAN single point with a search for lower states in our DFT code, 2 runs (267 atoms): 18 to 19 s each on one H100.", "HSE06 relaxation in our DFT code (267 atoms): 445 s on 32 vCPUs (AMD EPYC).", "HSE06 single point with a search for lower states in our DFT code (267 atoms): 61 s on one H200.", "HSE06 relaxation in our DFT code, 14 runs (267 to 534 atoms): 18 to 162 s each on one H100.", "HSE06 single point with a search for lower states in our DFT code, 10 runs (267 atoms): 56 to 80 s each on one H100.", "HISS single point with a search for lower states in our DFT code, 5 runs (267 atoms): 75 to 127 s each on one H100.", "HISS single point with a search for lower states in our DFT code (267 atoms): 89 s on one H200.", "TASK single point with a search for lower states in our DFT code, 5 runs (267 atoms): 18 to 29 s each on one H100.", "TASK single point with a search for lower states in our DFT code (267 atoms): 20 s on one H200."]}